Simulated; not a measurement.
{"formula": "La4Ag3Zn2", "space_group": "P-3m1", "property": "optical response and colour of a metal", "method": {"name": "r²SCAN", "program": "dft", "known_error": "In our tests on 21 metals, its reflectance near 633 nm missed the measured one by 4 percentage points in the median, but by 19 to 28 in copper, TiN and AuAl₂, and in an earlier test by 38 in VN."}, "notes": ["The spectrum is that of independent particles, without local fields or spin–orbit coupling. The free electrons' damping isn't calculated, but taken as 0.1 eV. The transitions between bands are smeared by 0.1 eV, and their lifetimes, which would smooth peaks and dips, are left out.", "A reflectance is a flat surface's at normal incidence, and the colour is that of its mirror reflection in daylight. They and ε are means over polarisations. The film is free-standing and has that mean ε, and the sunlight is AM1.5G. The sphere is far smaller than the wavelength, and a value for a range is a mean over photon energy.", "r²SCAN puts the filled d bands of Ag too high, so any transitions from them begin too low, in a true metal by some tenths of an eV. r²SCAN misplaces the f levels of La, so the transitions from or to them are unreliable.", "The lowest plasmon is taken as the first energy at which ε₁ rises through zero with an ε₂ under 2, or under 5 if that zero is sharp. The strongest peak of energy loss can lie far higher. Over 8 eV ε₁ often grazes zero, so the plasmon can be many eV wide, and another zero could have counted. Its energy hasn't been tested against measurement."], "structure": {"cell": {"a": 5.22, "c": 9.75}, "sites": [["La", "2c", 0, 0, 0.3427], ["La", "2d", "1/3", "2/3", 0.1131], ["Ag", "1a", 0, 0, 0], ["Ag", "2d", "1/3", "2/3", 0.4999], ["Zn", "2d", "1/3", "2/3", 0.7814]], "relaxed_in": "r²SCAN", "starting_structure": "a calculated one from the Alexandria database"}, "values": {"unscreened_plasma_energy_of_free_electrons_eV": 3.07, "least_unscreened_plasma_energy_over_polarisations_eV": 2.58, "polarisation_of_plasmon_and_onset": "across c", "lowest_plasmon_eV": 11.15, "interband_onset_eV": null, "reflectance_percent": {"450 nm": 55, "550 nm": 64, "633 nm": 64, "650 nm": 64}, "permittivity_at_633_nm": {"ε1": -9.4, "ε2": 20}, "interband_ε2": {"0.5 eV": 86, "0.75 eV": 58, "1 eV": 29, "1.25 eV": 28, "1.5 eV": 28, "2 eV": 19, "3 eV": 8.0, "5 eV": 4.9}, "plasmonic_quality_−ε1/ε2_at_633_nm": 0.46, "colour_CIELAB": {"L*": 83, "a*": -2, "b*": 8, "C*": 8}, "sunlight_absorbed_by_an_opaque_piece_percent": 38, "daylight_through_a_10_nm_film_percent": 27, "width_of_hyperbolic_range_eV": 0.0, "absorption_of_a_small_sphere_in_water_um2_per_um3": {"400 to 700 nm": 23, "700 to 1350 nm": 5.2}, "mean_interband_ε2_from_800_to_2500_nm": 42}, "ground_state": {"method": "r²SCAN", "program": "dft", "energy_above_hull_meV_per_atom": 80, "magnetic_order": "none"}, "notes_on_the_results": {"notes": ["The free electrons' plasma energy is 3.07 eV (3.3 across c and 2.6 along c). The plasmon is given for light polarised across c, where the crystal conducts best. That polarisation's ε₁ first rises through zero at 3.56 eV, but with an ε₂ of 6.3 that is too damped to count as a plasmon. The lowest zero that is sharp, or has little loss, is the plasmon at 11.15 eV.", "Up to 8 eV, the mean ε₂ of the transitions between bands has a local peak of 8.3 at 3.9 eV. For light polarised across c, the ε₂ of the transitions between bands is already over 1 at 0.3 eV, the lowest energy that is looked at, so no onset is given. A clear window, in which it stays under 1 just above the plasmon, is looked for only where the plasmon lies under 5 eV.", "At 633 nm, depending on the polarisation, it reflects 63% across c and 66% along c, a contrast of 3 points.", "The absorption of a small sphere of it in water has no strong, clear peak between 0.5 and 5 eV, but rises to 83 μm² per μm³ by 5 eV. The sphere's plasmon needs ε₁ near −3.5 and a small ε₂.", "From 3.57 eV to 3.84 eV, ε₁ is negative for one polarisation and positive for another, and that is the widest of several such stretches. But to count as hyperbolic it has to be larger in size than ε₂ in both, and no such range is 0.05 eV wide. Within that stretch it comes nearest at 3.72 eV, where ε is 0.90 + 7.5i across c and −2.5 + 7.2i along c."]}, "run_times": {"this_property": ["r²SCAN single point with independent-particle optics (9 atoms, 375 k-points, 175 bands, k·p interpolation between the k-points): 2.0 min on 4 vCPUs (AMD EPYC)."]}}